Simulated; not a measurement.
{"formula": "ZnFeIrO6", "space_group": "P-31c", "property": "surface energy and band edges", "of": {"face": "(0 0 0 1)", "terminations": ["3 O, with FeIr at 1.01 Å beneath it as cut", "Zn, with 3 O at 1.17 Å beneath it as cut"]}, "method": {"name": "r²SCAN on a slab, with HSE06 for the band edges that are marked so", "program": "dft", "known_error": "Magnets with a gap are untested, and on ten faces of other crystals ionisation energies were on average 0.8 eV too low in r²SCAN and 0.4 eV off in HSE06, and up to 1.7 and 1.1 too low."}, "notes": ["The slab was started in the crystal's magnetic order, and no other was tried at the face.", "The band edges given are the crystal's own.", "The surface stress is rough: in our test on one face of a metal, it went from 0.8 to 1.9 N/m with the mesh and the thickness.", "The moments are sizes, for each element's outermost atoms, however deep those lie. Each is within a sphere whose radius is about 0.4 of its atom's shortest bond, so a change in that bond at the face changes the value by that alone.", "The cut breaks 14.2 Zn–O (2.10 Å) bonds per nm², for the two new faces together.", "The slab's two sides differ, so its energy and stress are their means, and any pair of numbers is in the order of the terminations.", "The slab's atoms weren't shaken in DFT, so any distortion that orders the orbitals at the face may have been missed. In our tests with a U on six faces whose ions have a choice of orbitals, shaking lowered two surface energies, by 12 and 23%.", "The slab is bare and stoichiometric. A learned potential (PET-OMat) chose its cut and starting positions, from which r²SCAN relaxed it, with its middle held. A reconstruction may have been missed.", "The remaining notes are on the crystal's structure and ground state.", "The ground state's two gaps alone don't show whether spin–orbit coupling has inverted the bands.", "With spin–orbit coupling a gap in r²SCAN is usually too narrow, unless the bands are inverted, so it needn't be nearer the real one than the gap without.", "The magnetic orders were compared without spin–orbit coupling, which is strong on Ir, and can change which is lowest.", "r²SCAN can choose the wrong magnetic order, or give one to a crystal that really has none."], "caution": "Some of these results are doubtful; see the notes after them.", "structure": {"cell": {"a": 4.947, "c": 8.722}, "sites": [["Zn", "2b", 0, 0, 0], ["Fe", "2c", "1/3", "2/3", 0.25], ["Ir", "2d", "2/3", "1/3", 0.25], ["O", "12i", -0.0141, 0.3459, 0.634]], "relaxed_in": "r²SCAN", "starting_structure": "a calculated one from the Alexandria database", "slab": {"atoms": 54, "thickness_A": 26.2, "surface_cell": {"a": 4.95, "b": 4.95, "gamma": 120.0}}}, "values": {"mean_surface_energy_J_per_m2": 0.8, "ionisation_energy_eV": [8.08, 5.24], "electron_affinity_eV": [7.74, 4.9], "ionisation_energy_hse06_eV": [7.67, 5.46], "electron_affinity_hse06_eV": [6.93, 4.72], "work_function_eV": [7.91, 5.07], "mean_tensile_surface_stress_averaged_over_directions_N_per_m": -1.7, "outer_atoms_move_out_from_slab_middle_A": [{"O": 0.01}, {"Zn": -0.83}], "moment_within_spheres_of_topmost_atoms_μB": [{"Fe": 2.25, "Ir": 0.89}, {"Fe": 1.89, "Ir": 0.64}], "their_moment_within_spheres_in_the_crystal_μB": [{"Fe": 2.06, "Ir": 0.77}, {"Fe": 2.06, "Ir": 0.77}]}, "ground_state": {"method": "r²SCAN", "program": "dft", "energy_above_hull_meV_per_atom": 60, "magnetic_order": "antiferromagnetic"}, "notes_on_the_results": {"notes": ["The slab has no gap. That may be because its faces have states of their own or charge passes between them, but also because its d or f electrons have filled other orbitals than in the crystal, so all its values are doubtful.", "HSE06 was run on a mesh that is coarse for a slab with no gap, so its band edges are less sure.", "HSE06 changes the step in potential across the face by 0.6 eV, far more than usual, so its band edges are less sure.", "In r²SCAN+U (U = 2.5 eV on Fe) the crystal has a gap of 0.27 eV. Here it's relaxed and cut without the U, which our slabs keep only for closed shells, or for magnets with a clear gap. The slab's d or f electrons may still have settled in other orbitals than the crystal's, which isn't checked directly.", "The values leave out spin–orbit coupling, which takes the crystal's gap from 0.35 to 0.22 eV, and can move both band edges. If it inverts the bands, the real face may have states that cross the gap.", "Another cut of this face gives 0.65 J/m².", "The remaining notes are on the crystal's structure and ground state.", "Without a U, the gap in r²SCAN of a compound with moments on an open d shell can be several times too narrow."]}, "run_times": {"this_property": ["The learned potential PET-OMat, first guess at the structure, which DFT may not use (18 atoms): 12 s on 4 vCPUs (AMD EPYC).", "The learned potential PET-OMat, screening and relaxations of candidate slabs, 4 runs: from 1.9 min (at most 96 atoms, 1 face) to 11 min (at most 96 atoms, 11 faces) on 16 vCPUs (AMD EPYC), summing to 23 min.", "r²SCAN single point, 18 runs (spin-polarised): from 20 s (36 atoms, 25 k-points, cell with vacuum) to 8.1 min (90 atoms, 77 k-points, cell with vacuum) on 16 vCPUs (AMD EPYC), summing to 44 min.", "r²SCAN single point (18 atoms, 144 k-points, spin-polarised): 22 s on 4 vCPUs (AMD EPYC).", "r²SCAN relaxation in a fixed cell, 10 runs (spin-polarised, cell with vacuum): from 32 s (36 atoms, 25 k-points, 6 steps) to 5.5 min (108 atoms, 10 k-points, 8 steps) on 16 vCPUs (AMD EPYC), summing to 29 min.", "HSE06 single point with band energies, 2 runs (18 atoms, 48 k-points, bands at 5 k-points, spin-polarised): 87 s to 1.7 min each on 16 vCPUs (AMD EPYC).", "PBEsol+U single point, 7 runs (18 atoms, 18 k-points, spin-polarised): 9 to 17 s each on 4 vCPUs (AMD EPYC), summing to 93 s.", "PBEsol+U search for the lowest filling of the orbitals (18 atoms, 18 k-points, spin-polarised, light settings): 39 s on 4 vCPUs (AMD EPYC).", "r²SCAN single point with band energies, 2 runs (18 atoms, bands at 1 k-point, spin-polarised): 13 s (48 k-points) and 24 s (144 k-points) on 4 vCPUs (AMD EPYC).", "r²SCAN single point with band energies, 2 runs (108 atoms, spin-polarised, cell with vacuum): 7.8 min (18 k-points, bands at 22 k-points) and 8.0 min (24 k-points, bands at 29 k-points) on 16 vCPUs (AMD EPYC).", "HSE06 single point, 3 runs (spin-polarised, cell with vacuum): from 14 min (72 atoms, 8 k-points) to 16 min (36 atoms, 25 k-points) on 16 vCPUs (AMD EPYC), summing to 45 min.", "HSE06 single point, with its SCF unconverged (54 atoms, 15 k-points, spin-polarised, cell with vacuum): 10 min on 16 vCPUs (AMD EPYC).", "HSE06 single point, unfinished (54 atoms, 15 k-points, spin-polarised, cell with vacuum): 6.7 h on 16 vCPUs (AMD EPYC).", "Together these used 152 vCPU-hours.", "These runs were for 4 cuts of its faces together."]}}